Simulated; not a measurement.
{"formula": "C17H13BrN4O2S", "space_group": "P-1", "property": "refractive index and optical absorption", "method": {"name": "r²SCAN+rVV10 by independent particles, moved to HSE06's gap, without excitons, local fields, phonons or spin–orbit coupling", "program": "dft", "known_error": "In our tests on three crystals of molecules or rare-gas atoms the refractive index was 6 to 9% too high, partly because their relaxed cells are denser than the measured ones."}, "notes": ["Local fields, which are strong in a molecule or a molecular ion, would lower the index most along its bonds, and can halve the birefringence, though they hardly changed a carbonate's.", "The onsets rest on HSE06's gap, which is too narrow in such crystals, and leave out excitons, which lower a real edge and so take back much of that error, or reverse it. In our two tests, that gap lay 0.3 and 0.4 eV above the measured edge of absorption.", "Coordinates of k are in the reciprocal axes of the conventional cell.", "The remaining notes are on the crystal's structure and ground state.", "In a crystal of molecules, the gap in r²SCAN+rVV10 was typically 35 to 45% narrower than by G₀W₀ in our tests."], "values": {"refractive_index_at_long_wavelengths": 1.9, "electronic_permittivity": 3.61, "refractive_index_at_589_nm": 1.98, "refractive_index_at_589_nm_by_polarisation": {"at 27° from a": 1.6, "at 51° from b": 2.04, "at 23° from c": 2.25}, "birefringence_at_long_wavelengths": 0.527, "birefringence_at_589_nm": 0.642, "abbe_number": 13, "onset_of_direct_absorption_at_1_per_μm_eV": 3.48, "onset_above_band_gap_eV": 0.01, "onset_of_direct_absorption_at_10_per_μm_eV": 3.51, "direct_absorption_at_589_nm_per_μm": 0, "efficiency_of_an_ideal_solar_cell_0.5_μm_thick_by_direct_absorption_percent": 1.4}, "structure": {"cell": {"a": 3.855, "b": 13.593, "c": 16.243, "alpha": 113.94, "beta": 93.94, "gamma": 93.99}, "sites": [["C", "2i", 0.0088, 0.0156, 0.3078], ["C", "2i", 0.0745, 0.802, 0.5919], ["C", "2i", 0.0854, 0.1814, 0.4805], ["C", "2i", 0.1141, 0.8859, 0.6787], ["C", "2i", 0.1713, 0, 0.38], ["C", "2i", 0.188, 0.3058, 0.0587], ["C", "2i", 0.203, 0.6954, 0.5707], ["C", "2i", 0.2103, 0.0834, 0.4664], ["C", "2i", 0.2402, 0.3356, 0.9878], ["C", "2i", 0.2703, 0.2046, 0.0499], ["C", "2i", 0.3663, 0.5233, 0.6914], ["C", "2i", 0.3744, 0.2662, 0.9097], ["C", "2i", 0.4052, 0.1337, 0.9735], ["C", "2i", 0.4198, 0.5637, 0.6191], ["C", "2i", 0.4294, 0.2957, 0.8346], ["C", "2i", 0.4584, 0.165, 0.9038], ["C", "2i", 0.4739, 0.3696, 0.7255], ["H", "2i", 0.0269, 0.0505, 0.759], ["H", "2i", 0.0805, 0.3593, 0.1185], ["H", "2i", 0.1067, 0.2456, 0.5479], ["H", "2i", 0.1728, 0.4144, 0.9939], ["H", "2i", 0.2546, 0.877, 0.7351], ["H", "2i", 0.2515, 0.7127, 0.7041], ["H", "2i", 0.2626, 0.9223, 0.368], ["H", "2i", 0.2875, 0.5035, 0.5549], ["H", "2i", 0.3341, 0.0725, 0.5235], ["H", "2i", 0.3016, 0.4323, 0.3899], ["H", "2i", 0.4072, 0.6119, 0.3886], ["H", "2i", 0.4328, 0.8885, 0.1559], ["H", "2i", 0.4695, 0.0552, 0.9678], ["O", "2i", 0.2296, 0.5725, 0.7601], ["O", "2i", 0.2287, 0.6313, 0.4914], ["N", "2i", 0.2866, 0.6662, 0.6391], ["N", "2i", 0.4175, 0.7267, 0.3011], ["N", "2i", 0.4431, 0.7679, 0.2386], ["N", "2i", 0.4852, 0.4248, 0.6715], ["S", "2i", 0.3282, 0.4177, 0.8318], ["Br", "2i", 0.1867, 0.1594, 0.1441]], "relaxed_in": "r²SCAN+rVV10", "starting_structure": "a measured one from the Crystallography Open Database"}, "ground_state": {"method": "r²SCAN+rVV10", "program": "dft", "energy_above_hull_meV_per_atom": 257, "magnetic_order": "none"}, "notes_on_the_results": {"notes": ["Every transition is moved up by 0.69 eV, which makes the least direct gap 3.47 eV, as in HSE06. That is also its band gap, to within 0.02 eV.", "The transition across r²SCAN+rVV10's least direct gap, at the zone-boundary point k = (0, 0, 0.5), is forbidden or nearly so: its Kane energy 2|p|²/m is under 0.01 eV. The first transition at that point whose mean Kane energy is 1 eV or more lies 0.05 eV higher. But absorption is strong just above that gap, so the transition across the least direct gap doesn't describe the edge.", "Some polarisation reaches 1 per μm at 3.47 eV, and at 4.48 eV all of them do, a spread of 1.01 eV. The first polarisation lies at 20° from c and the last at 24° from a, 66° apart.", "Up to 10 eV, the mean ε₂, smoothed by 0.1 eV, has peaks of 3.1 at 4.0 eV, 3.4 at 4.9 eV, 3.7 at 5.9 eV and 2.0 at 9.2 eV.", "The remaining notes are on the crystal's structure and ground state.", "Its volume ends 5% smaller than in the measured structure from which it began. The calculation leaves out thermal and zero-point expansion."]}, "run_times": {"this_property": ["HSE06 single point with band energies (76 atoms, 12 k-points, bands at 4 k-points): 83 s on 32 vCPUs (Intel Xeon).", "r²SCAN+rVV10 single point with independent-particle optics (76 atoms, 24 k-points, 12-point k-mesh for the optics, 311 bands, k·p interpolation between the k-points): 1.7 min on 16 vCPUs (Intel Xeon).", "r²SCAN+rVV10 single point with independent-particle optics (76 atoms, 24 k-points, 1 k-point for the optics, 107 empty bands): 73 s on 16 vCPUs (Intel Xeon).", "Together these used 91 vCPU-minutes."]}}